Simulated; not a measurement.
{"formula": "Gd(IO3)3", "space_group": "P2_1/c", "property": "Bader charges", "method": {"name": "r²SCAN, with Bader's analysis of the density", "program": "our DFT code", "known_error": "In our tests on over 100 crystals, our DFT code's and VASP's mean charges of an element differed by 0.01 e in the median, and by about 0.3 e at most, in perchlorates, where our DFT code's match a calculation with all the electrons."}, "notes": ["Sites are numbered by element in the order of the structure's list, and are given only where an element's atoms differ by 0.05 e or more.", "A Bader charge is not an oxidation state: in a salt it's usually smaller, and in an alloy it also counts how the atoms share the space.", "Our own script averages the atoms' charges, and gives any maximum of the density on a bond between two like atoms of a non-metal or metalloid to those atoms.", "The values leave out spin–orbit coupling.", "The remaining notes are on the crystal's structure and ground state.", "The gap in r²SCAN is typically 20 to 30% too narrow, by our tests.", "r²SCAN can choose the wrong magnetic order, or give one to a crystal that really has none."], "caution": "The crystal's structure or ground state is in some doubt; see the notes after the results.", "values": {"mean_charges_e": {"Gd": 2.32, "I": 2.71, "O": -1.16}, "charges_of_unlike_sites_e": {"I1": 2.68, "I2": 2.7, "I3": 2.74, "O1": -1.16, "O2": -1.17, "O3": -1.18, "O4": -1.17, "O5": -1.17, "O6": -1.13, "O7": -1.16, "O8": -1.12, "O9": -1.17}, "mean_basin_volumes_Å3": {"Gd": 14.1, "I": 17.6, "O": 15.2}}, "structure": {"cell": {"a": 7.159, "b": 8.58, "c": 13.452, "beta": 99.55}, "sites": [["Gd", "4e", 0.1724, 0.2432, 0.1447], ["I", "4e", 0.167, 0.7058, 0.1114], ["I", "4e", 0.2684, 0.0225, 0.89], ["I", "4e", 0.3293, 0.5437, 0.8573], ["O", "4e", 0.0218, 0.5251, 0.3879], ["O", "4e", 0.0298, 0.1684, 0.4884], ["O", "4e", 0.1495, 0.6932, 0.8243], ["O", "4e", 0.1548, 0.5269, 0.182], ["O", "4e", 0.2291, 0.2093, 0.825], ["O", "4e", 0.3215, 0.08, 0.0204], ["O", "4e", 0.3387, 0.0297, 0.2318], ["O", "4e", 0.3637, 0.6641, 0.047], ["O", "4e", 0.4711, 0.1717, 0.6363]], "relaxed_in": "r²SCAN", "starting_structure": "a measured one from the Crystallography Open Database"}, "ground_state": {"method": "r²SCAN", "program": "our DFT code", "energy_above_hull_meV_per_atom": 5, "magnetic_order": "ferromagnetic", "kind_of_order_is_decided_in_this_method": false}, "notes_on_the_results": {"notes": ["The remaining notes are on the crystal's structure and ground state.", "The crystal lies 5 meV per atom above another structure of this formula, one from the Materials Project in space group P2_1/c too but with its atoms arranged differently.", "The magnetic order is undecided, since the lowest states are too close to rank with confidence."]}, "run_times": {"this_property": ["Our DFT code, r²SCAN single point with Bader charges (52 atoms, 60 k-points, spin-polarised): 3.1 min on 16 vCPUs (AMD EPYC)."]}}